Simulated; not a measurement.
{"formula": "V2Mn4Ga3", "space_group": "P-3m1", "property": "Bader charges", "method": {"name": "r²SCAN, with Bader's analysis of the density", "program": "our DFT code", "known_error": "In our tests on over 100 crystals, our DFT code's and VASP's mean charges of an element differed by 0.01 e in the median, and by about 0.3 e at most, in perchlorates, where our DFT code's match a calculation with all the electrons."}, "notes": ["Sites are numbered by element in the order of the structure's list, and are given only where an element's atoms differ by 0.05 e or more.", "A Bader charge is not an oxidation state: in a salt it's usually smaller, and in an alloy it also counts how the atoms share the space.", "Our own script averages the atoms' charges, and gives any maximum of the density on a bond between two like atoms of a non-metal or metalloid to those atoms.", "Electrons between the atoms, as in an electride, count as an atom's unless the density has a maximum there.", "The remaining notes are on the crystal's structure and ground state.", "r²SCAN can give a metal moments that are too large, or that the real one lacks, and can choose the wrong order.", "r²SCAN's large moments on Mn made several metals' volumes over 5% too large in our tests."], "values": {"mean_charges_e": {"V": 0.6, "Mn": 0.05, "Ga": -0.47}, "charges_of_unlike_sites_e": {"Ga1": -0.56, "Ga2": -0.42}, "mean_basin_volumes_Å3": {"V": 12.2, "Mn": 13.5, "Ga": 16.1}}, "structure": {"cell": {"a": 4.294, "c": 7.932}, "sites": [["V", "2d", "1/3", "2/3", 0.2207], ["Mn", "2c", 0, 0, 0.3292], ["Mn", "2d", "1/3", "2/3", 0.8941], ["Ga", "1a", 0, 0, 0], ["Ga", "2d", "1/3", "2/3", 0.5736]], "relaxed_in": "r²SCAN", "starting_structure": "a calculated one from the Alexandria database"}, "ground_state": {"method": "r²SCAN", "program": "our DFT code", "energy_above_hull_meV_per_atom": 43, "magnetic_order": "antiferromagnetic"}, "run_times": {"this_property": ["Our DFT code, r²SCAN single point with Bader charges (18 atoms, 450 k-points, spin-polarised): 36 s on 16 vCPUs (AMD EPYC)."]}}